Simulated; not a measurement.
{"formula": "Sc3CuAl3Si2", "space_group": "P-62m", "property": "orbital make-up of the electronic states", "method": {"name": "r²SCAN, with Löwdin's projections of the states", "program": "our DFT code", "known_error": "In our tests on 61 crystals, our DFT code and VASP agreed within 0.05 eV on a centre and 1 point on a share nine times in ten, but another choice of orbitals often changes a share by 10 to 60% of itself, and typically moves a centre by 0.1 eV, or by 0.3 for an early metal's d and 0.7 for a metal's p."}, "notes": ["Our DFT code projects the states on free atoms' orbitals, made orthogonal by Löwdin's method, and our own script averages over energy, so counts and shares are approximate.", "A shell's centre is the mean energy of the middle 80% of its filled states, over all its element's atoms, and its marks are the means around their 10% and 90% points. Its count includes its share of the bonds, so a formally empty shell has one too.", "Energies are from the Fermi level, and states are counted down to −12 eV, or −17 for Sc 3d, Al 3p and Si 3p. A shell may have gaps between its marks, so its centre is a mean and needn't be a level. Weight in a distant band can pull a mark far out, and the centre too.", "Densities of states are of both spins, and are converged to about 5%, except beside narrow peaks and in dips. Those at the Fermi level are averaged over about 0.1 eV, so beside a steep edge they take in its tail.", "The rest of the states lies in shells that aren't named, such as most elements' outer s, or in no orbital, as between the atoms. Most metals' empty p shells aren't projected on, so their neighbours' counts and shares take in part of that weight.", "The d shell of Sc is wide enough to take in part of the neighbours' states, so its weight in the filled states and at the Fermi level can be too high."], "values": {"filled_shells": {"Sc 3d": {"electrons_per_atom": 2.0, "centre_eV": -2.22, "lower_mark_eV": -6.1, "upper_mark_eV": -0.3}, "Cu 3d": {"electrons_per_atom": 9.7, "centre_eV": -4.23, "lower_mark_eV": -4.9, "upper_mark_eV": -3.4}, "Al 3p": {"electrons_per_atom": 2.4, "centre_eV": -3.89, "lower_mark_eV": -8.5, "upper_mark_eV": -1.0}, "Si 3p": {"electrons_per_atom": 3.2, "centre_eV": -3.34, "lower_mark_eV": -6.2, "upper_mark_eV": -1.4}}, "states_at_the_fermi_level_per_eV_per_atom": 0.44, "mean_states_per_eV_per_atom_in_ranges_from_the_fermi_level": {"−1.5 to 0 eV": 0.33, "−0.3 to 0 eV": 0.47, "0 to 0.3 eV": 0.44, "0 to 1.5 eV": 0.56}, "shares_at_the_fermi_level_percent": {"Sc 3d": 54, "Al 3p": 17, "Si 3p": 12, "Cu 3d": 4, "the rest": 13}, "states_at_the_fermi_level_per_eV_per_atom_of_its_element": {"Sc 3d": 0.72, "Cu 3d": 0.16, "Al 3p": 0.22, "Si 3p": 0.24}}, "structure": {"cell": {"a": 6.637, "c": 3.945}, "sites": [["Sc", "3f", 0.4084, 0, 0], ["Cu", "1a", 0, 0, 0], ["Al", "3g", 0.7589, 0, 0.5], ["Si", "2d", "1/3", "2/3", 0.5]], "relaxed_in": "r²SCAN", "starting_structure": "a calculated one from the Alexandria database"}, "ground_state": {"method": "r²SCAN", "program": "our DFT code", "energy_above_hull_meV_per_atom": 0, "magnetic_order": "none"}, "notes_on_the_results": {"notes": ["Within 1.5 eV of the Fermi level the density of states, per eV and atom and averaged over about 0.1 eV, is highest (0.95) at +0.90 eV. Within 1.5 eV of the Fermi level it is lowest (0.15) at −1.00 eV."]}, "run_times": {"this_property": ["Our DFT code, r²SCAN single point with density of states (9 atoms, 324 k-points, 2,448-point k-mesh for the density of states): 15 s on 16 vCPUs (AMD EPYC)."]}}